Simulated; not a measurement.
{"formula": "Rb2PtCl4F2", "space_group": "I4/mmm", "property": "relaxed structure and formation energy", "method": {"name": "r²SCAN+rVV10", "program": "dft"}, "notes": ["A learned potential took the relaxation's first steps, and DFT finished it. No distortion of lower symmetry was looked for, except any that an order of spins or orbitals brings, so the crystal may be unstable against one.", "The values with spin–orbit coupling rest on a further run, with no atom moved. All the others leave it out.", "The hull is built from a list of measured and predicted phases of these elements, in the same method. Most of those were relaxed by a learned potential and then loosely by DFT, which in a few left the potential's cell as it was.", "In our tests the cohesive energies of 22 transition metals missed by 0.4 eV per atom on average, and a compound carries its elements' errors in proportion.", "The formation energy is relative to bcc Rb, fcc Pt, Cl₂ molecules and F₂ molecules.", "Our list of phases has no other structure of this formula, so none was compared.", "In our tests on compounds of Rh, Ir, Pd, Pt or Au with oxygen or a halogen, the gap in r²SCAN+rVV10 was typically 30 to 50% narrower than HSE06's, which may itself be too wide.", "With spin–orbit coupling a gap in r²SCAN+rVV10 is usually too narrow, so it needn't be nearer the real one than the gap without."], "values": {"formation_energy_eV_per_atom": -1.802, "energy_above_hull_meV_per_atom": 43, "cohesive_energy_eV_per_atom": 3.45, "band_gap_eV": 2.09, "gap_is_direct": true, "least_direct_gap_eV": 2.09, "density_g_per_cm3": 4.2, "volume_Å3_per_atom": 24.0, "magnetic_order": "none", "formation_energy_with_spin_orbit_eV_per_atom": -1.812, "band_gap_with_spin_orbit_eV": 1.94, "least_direct_gap_with_spin_orbit_eV": 1.94, "dimensions_of_bonding": 3, "is_polar": false, "nearest_neighbours_Å": {"Pt–F": 1.96, "Pt–Cl": 2.32, "Rb–Cl": 3.37}, "neighbours": {"Rb": "8 Cl at 3.37 Å and 4 F at 3.39 Å [RbCl₈F₄ cuboctahedron]", "Pt": "2 F at 1.96 Å (180° apart) and 4 Cl at 2.32 Å [PtF₂Cl₄ octahedron]", "Cl": "1 Pt at 2.32 Å and 4 Rb at 3.37 Å", "F": "1 Pt at 1.96 Å and 4 Rb at 3.39 Å"}, "lowest_mixture_of_other_formulas": [{"formula": "Rb2PtCl6", "space_group": "Fm-3m", "share_of_atoms": 0.667, "formation_energy_eV_per_atom": -1.555, "structure_is_from": "the Materials Project"}, {"formula": "Rb2PtF6", "space_group": "P-3m1", "share_of_atoms": 0.333, "formation_energy_eV_per_atom": -2.426, "structure_is_from": "the Materials Project"}], "energy_above_that_mixture_meV_per_atom": 43}, "structure": {"cell": {"a": 6.733, "c": 9.53}, "sites": [["Rb", "4d", 0, 0.5, 0.25], ["Pt", "2a", 0, 0, 0], ["Cl", "8h", 0.2434, 0.2434, 0], ["F", "4e", 0, 0, 0.2061]], "relaxed_in": "r²SCAN+rVV10", "before_relaxation": {"source": "a calculated one, made by putting other elements into a structure from the Materials Project or the Crystallography Open Database and relaxing it with the learned potential PET-OMat", "space_group": "I4/mmm", "cell": {"a": 6.983, "c": 9.94}, "sites": [["Rb", "4d", 0, 0.5, 0.25], ["Pt", "2a", 0, 0, 0], ["Cl", "8h", 0.2364, 0.2364, 0], ["F", "4e", 0, 0, 0.2]]}}, "notes_on_the_results": {"notes": ["No moments survive from a start with parallel spins.", "The band gap is direct, at the zone-boundary point k = (0.5, 0.5, 0). Here k is in the reciprocal axes of the conventional cell."], "on_the_method": {"known_error": "On compounds with a large volume per atom in our tests, it missed measured formation enthalpies by 0.06 eV per atom and volumes by 1.7% on average. Its competing phases and elements may have used any of our builds. Put on one zero, their energies agreed within 0.13 meV per atom in nine of ten, but about one magnetic run in fifty ended in another state."}}, "run_times": {"relaxation_and_ground_state": ["r²SCAN+rVV10 single point, 3 runs (9 atoms): from 10 s (3×3×3 k-mesh) to 17 s (75 k-points, spin-polarised) on 4 vCPUs (Intel Xeon), summing to 41 s.", "r²SCAN+rVV10 relaxation (9 atoms, 75 k-points, 6 steps): 20 s on 4 vCPUs (Intel Xeon).", "r²SCAN+rVV10 single point with band energies, 2 runs (9 atoms, 75 k-points): 11 s (bands at 4 k-points) and 13 s (bands at 35 k-points) on 4 vCPUs (Intel Xeon).", "r²SCAN+rVV10+SOC single point with band energies (9 atoms, 3×3×3 k-mesh, bands at 7 k-points): 17 s on 4 vCPUs (Intel Xeon).", "r²SCAN+rVV10+SOC single point with band energies (9 atoms, 3×3×3 k-mesh, with a search for the band edges over many further k-points): 8 s on 16 vCPUs (Intel Xeon).", "Together these used 8.9 vCPU-minutes."]}}